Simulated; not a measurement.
{"formula": "MgGeO3", "space_group": "R-3", "property": "point defect", "of": {"defect": "Sb on Ge's site"}, "method": {"name": "DD-RSH-CAM supercell at one k-point, with the atoms held where r²SCAN left them after a search in PBEsol, and corrected for its size", "program": "VASP 6.6.1, with our DFT code for the band gap and the permittivities, and pydefect 0.10.1 for the correction", "known_error": "Seventeen donors' levels were 0.19 eV from measured ones on average, but the six deeper than 0.1 eV were 0.4 off and the worst 1.7."}, "notes": ["Charges from +1 to −1 were calculated, in a supercell of 80 atoms whose images lie 9.9 Å apart. There, at one mean-value k-point, away from Γ, VASP relaxed eleven defect structures with PBEsol, and then, with r²SCAN, the best at each charge that the defect held. A relaxation stops, often at its first step in the second functional, once it is predicted to gain under 4 meV more in the first or 8 meV in the second, and that gain is counted. One that runs out of steps may have up to 50 meV left. The size correction (after Kumagai and Oba) uses a static permittivity of 10.2.", "VASP then ran DD-RSH-CAM on four of the defect's structures and on the perfect cell, with the atoms held. Those are the states that were stable in r²SCAN or might become so, and the hybrid hasn't tested any other charge. The valence-band top is the perfect cell's highest level, moved by r²SCAN's step from its k-point to the true top, and the gap of 7.7 eV is DD-RSH-CAM's by our DFT code. DD-RSH-CAM's share of exact exchange falls from 100% at short range to 30% at long range, which is the inverse of the crystal's electronic permittivity, and is half way between at 0.3 Å.", "Only the nearest neighbours are listed, so longer bonds may be left out.", "In our tests on nine oxides of Zn, Cd or main-group metals, DD-RSH-CAM's gap was always wider than the measured one, by 0.7 eV on average. So this gap may be too wide, and levels may lie nearer one edge or both than is given.", "The remaining notes are on the crystal's structure and ground state.", "The measured crystal that matches it was made under high pressure, and may be only metastable at normal pressure.", "A real form can lie above another if it is made at high pressure or temperature. DFT can also misrank two forms, as r²SCAN puts rutile above anatase, and hcp Co above bcc.", "The gap in r²SCAN is typically 20 to 30% too narrow, by our tests."], "caution": "Some of these results are doubtful; see the notes after them.", "structure": {"cell": {"a": 4.943, "c": 13.749}, "sites": [["Mg", "6c", 0, 0, 0.1415], ["Ge", "6c", 0, 0, 0.3463], ["O", "18f", 0.0175, 0.3759, 0.9227]], "relaxed_in": "r²SCAN", "starting_structure": "a measured one from the Crystallography Open Database"}, "values": {"host_band_gap_eV": 7.68, "stable_charges": [1, -1], "transition_levels": [{"charges": "+1/-1", "above_valence_band_eV": 6.54, "below_conduction_band_eV": 1.14}]}, "ground_state": {"method": "r²SCAN", "program": "our DFT code", "energy_above_hull_meV_per_atom": 9, "magnetic_order": "none"}, "notes_on_the_results": {"notes": ["As the Fermi level rises through the gap, the defect's charge goes from +1 to −1. (+1/−1) lies 6.54 eV above the valence-band top and 1.14 eV below the conduction-band bottom. It takes more than one electron at once (negative U), and there the charge 0 lies 0.12 eV higher.", "Counting from the valence-band top, the study from r²SCAN's energies, in HSE06's gap of 5.9 eV, has (+1/0) at 4.45 eV; (0/−1) unsettled at 5.78 eV. That puts (+1/0) 1.49 eV below HSE06's conduction-band bottom. That study's energy at a charge of 0 isn't plain r²SCAN's, whose self-interaction tends to spread a carrier. The trapped electron's energy is taken from its orbital, as calculated in the same structure without that carrier. Not all of that study's levels are settled.", "At a charge of +1, it has 6 O at 1.95 to 2.01 Å, where Ge had 6 O at 1.86 to 1.95 Å. At a charge of −1, it has 6 O at 2.15 to 2.24 Å, where Ge had 6 O at 1.86 to 1.95 Å, and lies 0.3 Å off the site.", "At a charge of −1, DD-RSH-CAM leaves a force of 0.9 eV/Å, net of any in the perfect cell, on an atom, so that state might gain up to some tenths of an eV by relaxing. With self-interaction taken out, the study in r²SCAN traps an electron 1.49 eV from the conduction-band bottom, at a charge of 0. Methods can differ by half an eV or more on such a carrier, even on one structure.", "The remaining notes are on the crystal's structure and ground state.", "The crystal lies 9 meV per atom above another structure of this formula, a measured one (COD 9000963) in space group C2/c."]}, "run_times": {"this_property": ["Our DFT code, r²SCAN DFPT permittivity and Born charges with their ground state (10 atoms, 100 k-points, further k-points of its own for the field's response): 8 s on 16 vCPUs (AMD EPYC).", "Our DFT code, RPA@r²SCAN dielectric matrix at one q-point with its ground state (10 atoms, 9 k-points, 870 empty bands, 150 eV screening cutoff): 17 s on 4 vCPUs (AMD EPYC).", "Our DFT code, DD-RSH-CAM single point (10 atoms, 4×4×4 k-mesh): 16 s on 16 vCPUs (AMD EPYC).", "Our DFT code, DD-RSH-CAM's screened stand-in single point with band energies (10 atoms, 4×4×4 k-mesh, bands at 2 k-points): 27 s on 16 vCPUs (AMD EPYC).", "Our DFT code, r²SCAN single point (10 atoms, 100 k-points): 6 s on 4 vCPUs (AMD EPYC).", "Our DFT code, HSE06 single point with band energies (10 atoms, 4×4×4 k-mesh, bands at 2 k-points): 13 s on 16 vCPUs (AMD EPYC).", "Our DFT code, r²SCAN single point with band energies (10 atoms, 6×6×6 k-mesh, bands at 4 k-points): 7 s on 4 vCPUs (AMD EPYC).", "Our DFT code, r²SCAN DFPT Γ-point phonons, permittivity and Born charges with their ground state (10 atoms, 100 k-points, further k-points of its own for the field's response): 8 s on 16 vCPUs (AMD EPYC).", "pydefect, finite-size charge corrections, 17 runs: 2 to 3 s each on 4 vCPUs, summing to 45 s.", "Its runs, timed or not, include those on the perfect crystal, and the semilocal search for the defect's structures."]}}